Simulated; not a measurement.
{"film": "amorphous GeS₂", "guest": "W", "charge": "+1", "method": "Plane-wave PAW DFT in our DFT code, at Γ, in fixed periodic cells with one added atom of the guest. Many starts were proposed by a learned potential, and r²SCAN found every structure here, with a cutoff of 330 eV, coarse grids and a held total spin. Energies are single points at those structures, with a free spin and the program's search for lower electronic states, in r²SCAN, r²SCAN+rVV10 and PBEsol at 570 eV, and in HSE06 and DD-PBE0 at 510 eV. (The cutoffs are smooth, and the program's warnings quote their upper ends, 10% higher.) Another method may prefer another site, spin or path than r²SCAN's. DD-PBE0 is PBE0 with 1/ε∞ of exact exchange, here 0.23. A full shell with a wide gap was tested for a magnetic state only in r²SCAN. There is no spin–orbit coupling, and no thermal or zero-point term. A cell's highest filled and lowest empty Kohn–Sham levels are given where they lie at the guest, shifted for its images, which can put them outside the gap.", "cells": "The film is modelled by 6 periodic cells, with no surface, which were chosen from 10 for a low energy and a wide gap. First a learned NEP potential quenched them from the melt at a median rate of about 0.5 K/ps under 0.3 GPa, and the learned PET-MAD-S 1.6 annealed those. r²SCAN, in an earlier build of our DFT code, then aged each by keeping whichever of over 100 local disturbances lowered it, and r²SCAN+rVV10 relaxed it to zero stress. This record uses 2 of them. ", "check_against_measurements": "This film and charge haven't been checked. In the method's main check, which it missed, singly charged ions' barriers in SiO₂ and As₂Se₃ were about a quarter too low. Six looser comparisons were from 56% too low to 31% too high, and four disputed or doubtful measurements were missed by factors of 2 to 9.", "known_errors": "Cells' barriers scatter by a median 21% of their mean. A missed chain leaves a barrier too high, and a missed site too low. Searched twice as hard from another seed, 11 barriers under 2.8 eV moved by a mean of 7% (37% at worst). Higher ones are usually too high: 11 moved by a mean of 12% (39% at worst), mostly downwards. The RPA, at r²SCAN's structures, differed from 113 full shells' barriers by a mean of 4%, and VASP's r²SCAN from 14 barriers by 1%. In cells four times as large, 9 barriers at charge +1 moved by a mean of 1.4%, and 3 other saddles weren't found again. Real films have rarer and deeper traps, and other defects, than a few small cells do.", "film_alone": {"atoms_in_a_cell": {"Ge": 34, "S": 68}, "density_g_per_cm3": 2.77, "r²SCAN_permittivity_at_Γ_as_a_median_of_three_cells": {"static": 6.29, "optical": 4.33}, "flaws_summed_over_these_cells": {"Ge with 2 bonds": 3, "Ge with 3 bonds": 2}}, "definitions": "A cell's barrier is the highest top on the lowest chain of hops found that takes the guest from its lowest site to a site at least 10 Å away, and counts from the lowest site. The search, in r²SCAN, pulled the guest from the low sites in many directions, ran elastic bands between some of them, converged the saddles that mattered, and relaxed to both sides of each. The other methods were run only at the first site and r²SCAN's one or two highest tops, so they can miss their own highest. It's that atom's own barrier, with no field and no other defect. The charge is the whole cell's, and the barrier has no correction for its images. The film's strain energy is that of its atoms as they stand, with the guest taken away, over the untouched film. Its lasting change compares the last site with the first, each emptied and relaxed. Two of the film's atoms count as bonded up to 0.33 Å over their covalent radii's sum, unless both are Si, Ge, B or P and they share two or more N, O or C neighbours. A bond is listed as broken or made only if their distance also changes by over 0.5 Å, and a metal's contacts with metals, Si or Ge aren't listed.", "this_charge's_mean_energy_over_the_stablest_at_mid-gap_eV": {"r²SCAN": 0.81, "HSE06": 0.67}, "mean_barrier_eV": {"r²SCAN": 4.0, "r²SCAN+rVV10": 3.94, "PBEsol": 3.83, "HSE06": 4.24, "DD-PBE0": 4.26}, "methods_spread_percent_of_r²SCAN's": 11, "methods_agree_on_the_cells'_order": false, "rates": {"about": "log₁₀ of the rate a second of such a move, from each method's mean barrier, with an assumed prefactor of 10¹³ a second, no field, and the film and the charge unchanged. An error of 0.2 eV is 1.5 powers of ten at 400 °C.", "100 °C": {"r²SCAN": -41.0, "r²SCAN+rVV10": -40.2, "PBEsol": -38.7, "HSE06": -44.3, "DD-PBE0": -44.5, "r²SCAN's_slowest_and_fastest_cells": [-41.3, -40.7]}, "400 °C": {"r²SCAN": -16.9, "r²SCAN+rVV10": -16.5, "PBEsol": -15.7, "HSE06": -18.7, "DD-PBE0": -18.9, "r²SCAN's_slowest_and_fastest_cells": [-17.1, -16.7]}}, "by_cell": {"cell 1": {"search": "485 pulls (177 of them drawing together atoms of the film that had lost a bond) and 8 bands met 421 sites and 16 converged saddles, in 28,986 force calls, of which the last 7,898 gained little or nothing. It had gone on from a lower site that was found after it first ended.", "barrier_eV": {"r²SCAN": 4.02, "r²SCAN+rVV10": 3.94, "PBEsol": 3.47, "HSE06": 4.23, "DD-PBE0": 4.25}, "r²SCAN": {"lowest_site": {"film's_bonds_changed": {"broken": {"Ge–S": 3, "S–S": 2}, "made": {"Ge–S": 3}}, "neighbours_Å": "S 2.11, S 2.22, S 2.23, S 2.24", "guest's_Bader_charge_e": 1.77, "cell's_moment_μB": 1.0, "film's_strain_energy_eV": 6.74, "atoms_within_3.6_Å_of_the_guest_xyz": "S 0.65 0.04 -2.01; S 1.01 1.49 1.30; S -2.23 0.02 0.16; S 0.56 -1.88 1.09; Ge 1.10 -0.28 2.88; Ge -1.99 -2.04 1.36"}, "highest_top": {"distance_from_the_lowest_site_Å": 6.8, "film's_bonds_changed_since_then": {"broken": {"Ge–S": 3}, "made": {"Ge–S": 4}}, "neighbours_Å": "S 2.11, S 2.22, S 2.36, S 2.75, S 2.81", "guest's_Bader_charge_e": 1.6, "cell's_moment_μB": 1.0, "guest's_Hirshfeld_moment_μB": 0.72, "lowest_empty_level": {"share_on_the_guest": 0.38}, "film's_strain_energy_eV": 5.66, "atoms_within_3.6_Å_of_the_guest_xyz": "S 0.86 -1.00 -1.65; S -2.06 -0.80 -0.24; S 0.84 -1.51 1.61; S -1.21 2.21 1.11; S 1.40 2.04 -1.33; Ge -2.94 0.31 -2.04"}, "hops": [{"top_eV": 2.52, "neighbours_at_the_top_Å": "S 2.12, S 2.23, S 2.31, S 2.42", "next_site_eV": 1.81, "neighbours_there_Å": "S 2.11, S 2.18, S 2.22, S 2.30", "guest_moves_Å": 3.0, "film's_largest_move_Å": 4.1, "lesser_sites_passed": 4}, {"top_eV": 3.84, "neighbours_at_the_top_Å": "S 2.13, S 2.19, S 2.29, S 2.46, S 3.23", "next_site_eV": 1.84, "neighbours_there_Å": "S 2.09, S 2.29, S 2.31, S 2.53, S 2.63", "guest_moves_Å": 2.3, "film's_largest_move_Å": 2.5, "lesser_sites_passed": 1}, {"top_eV": 4.02, "neighbours_at_the_top_Å": "S 2.08, S 2.27, S 2.50, S 2.60, S 3.04, S 3.10", "next_site_eV": 3.6, "neighbours_there_Å": "S 2.08, S 2.29, S 2.40, S 2.51, S 2.77", "guest_moves_Å": 2.0, "film's_largest_move_Å": 0.6, "lesser_sites_passed": 2}, {"top_eV": 4.02, "neighbours_at_the_top_Å": "S 2.11, S 2.22, S 2.36, S 2.75, S 2.81", "next_site_eV": 2.11, "neighbours_there_Å": "S 2.10, S 2.33, S 2.33, S 2.52, S 2.56", "guest_moves_Å": 3.1, "film's_largest_move_Å": 2.8}, {"top_eV": 3.04, "neighbours_at_the_top_Å": "S 2.13, S 2.13, S 2.45, S 2.46, S 2.75", "next_site_eV": 2.79, "neighbours_there_Å": "S 2.11, S 2.28, S 2.50, S 2.51, S 2.63, S 2.77", "guest_moves_Å": 0.7, "film's_largest_move_Å": 1.8}, {"top_eV": 3.96, "neighbours_at_the_top_Å": "S 2.10, S 2.11, S 2.28, S 2.55", "next_site_eV": 2.12, "neighbours_there_Å": "S 2.12, S 2.12, S 2.41, Ge 2.64, S 2.79, S 2.92", "guest_moves_Å": 4.8, "film's_largest_move_Å": 7.3, "lesser_sites_passed": 5}], "film's_bonds_changed_at_the_end": {"broken": {"Ge–S": 4, "S–S": 1}, "made": {"Ge–S": 5}}, "lasting_change_in_the_film_eV": 1.26}}, "cell 2": {"search": "539 pulls (217 of them drawing together atoms of the film that had lost a bond) and 9 bands met 446 sites and 18 converged saddles, in 30,018 force calls, of which the last 8,519 gained little or nothing.", "barrier_eV": {"r²SCAN": 3.97, "r²SCAN+rVV10": 3.94, "PBEsol": 4.2, "HSE06": 4.26, "DD-PBE0": 4.26}, "r²SCAN": {"lowest_site": {"film's_bonds_changed": {"broken": {"Ge–S": 4, "S–S": 1}, "made": {"Ge–S": 3}}, "neighbours_Å": "S 2.18, S 2.35, S 2.37, S 2.37, S 2.44", "guest's_Bader_charge_e": 1.77, "cell's_moment_μB": 1.0, "guest's_Hirshfeld_moment_μB": 0.71, "highest_filled_level": {"share_on_the_guest": 0.45}, "lowest_empty_level": {"share_on_the_guest": 0.44}, "film's_strain_energy_eV": 6.31, "atoms_within_3.6_Å_of_the_guest_xyz": "S 1.07 0.73 1.76; S -1.78 1.48 -0.42; S 0.98 0.77 -2.01; S 0.88 -2.13 -0.57; S -1.68 -1.33 1.16; Ge -0.94 1.79 -2.43; Ge -0.81 -0.18 3.12; Ge -0.18 -3.06 1.09"}, "highest_top": {"distance_from_the_lowest_site_Å": 5.2, "film's_bonds_changed_since_then": {"broken": {"Ge–S": 4}, "made": {"Ge–S": 4}}, "neighbours_Å": "S 2.12, S 2.34, S 2.39, S 2.42", "guest's_Bader_charge_e": 1.53, "cell's_moment_μB": 1.0, "guest's_Hirshfeld_moment_μB": 1.45, "film's_strain_energy_eV": 5.99, "atoms_within_3.6_Å_of_the_guest_xyz": "S -0.39 2.09 0.02; S -1.44 -0.92 -1.59; S 1.68 -1.66 -0.37; S 0.45 -0.29 2.36; Ge 2.48 -1.24 1.62; S 2.54 1.20 -1.80; Ge 3.04 1.79 0.11"}, "hops": [{"top_eV": 2.89, "top_is": "the highest point of a pull or a band, as no saddle converged", "neighbours_at_the_top_Å": "S 2.13, S 2.22, S 2.40, S 2.41, S 2.62, Ge 2.69, S 3.13", "next_site_eV": 0.3, "neighbours_there_Å": "S 2.10, S 2.19, S 2.25, S 2.28", "guest_moves_Å": 2.6, "film's_largest_move_Å": 3.8, "lesser_sites_passed": 8}, {"top_eV": 1.54, "neighbours_at_the_top_Å": "S 2.11, S 2.24, S 2.39, S 2.39, S 2.49", "next_site_eV": 0.07, "neighbours_there_Å": "S 2.21, S 2.23, S 2.29, S 2.40, S 2.44", "guest_moves_Å": 0.8, "film's_largest_move_Å": 4.2, "lesser_sites_passed": 3}, {"top_eV": 3.33, "top_is": "the highest point of a pull or a band, as no saddle converged", "neighbours_at_the_top_Å": "S 2.14, S 2.15, S 2.28, S 2.43, S 2.86", "next_site_eV": 1.5, "neighbours_there_Å": "S 2.11, S 2.15, S 2.38, S 2.53, Ge 2.57", "guest_moves_Å": 2.4, "film's_largest_move_Å": 4.3, "lesser_sites_passed": 4}, {"top_eV": 3.97, "neighbours_at_the_top_Å": "S 2.12, S 2.34, S 2.39, S 2.42", "next_site_eV": 1.72, "neighbours_there_Å": "S 2.13, S 2.32, S 2.34, S 2.48, S 2.48", "guest_moves_Å": 1.6, "film's_largest_move_Å": 2.3, "lesser_sites_passed": 2}, {"top_eV": 3.89, "neighbours_at_the_top_Å": "S 2.26, S 2.32, S 2.32, S 2.58, S 2.81", "next_site_eV": 1.92, "neighbours_there_Å": "S 2.13, S 2.29, S 2.44, S 2.44, S 2.51, S 3.22", "guest_moves_Å": 4.0, "film's_largest_move_Å": 4.9, "lesser_sites_passed": 5}, {"top_eV": 3.13, "neighbours_at_the_top_Å": "S 2.09, S 2.27, S 2.31, S 2.35", "next_site_eV": 2.66, "neighbours_there_Å": "S 2.09, S 2.32, S 2.35, S 2.45, S 2.49", "guest_moves_Å": 2.3, "film's_largest_move_Å": 2.1}], "film's_bonds_changed_at_the_end": {"broken": {"Ge–S": 6}, "made": {"Ge–S": 7}}, "lasting_change_in_the_film_eV": 2.78}}}, "doubts": ["Some of these results are doubtful; see the notes after them."], "notes_on_the_results": {"doubts": ["At the lowest site in cell 1, in r²SCAN, r²SCAN+rVV10, PBEsol and HSE06, a hole lies in the film, or in a new bond between its anions.", "At the lowest site in cell 1, in DD-PBE0, much of the spin lies in the film, away from the guest.", "At the lowest site in cell 1, the guest binds to or undoes a flaw of the cell's own (Ge with 2 bonds), which may hold some of the charge, and may be rarer in a real film.", "In cell 1 the guest leaves the film damaged, so a lower way probably exists, which may be a collective one.", "At the highest top in cell 2, in PBEsol, a hole lies in the film, or in a new bond between its anions.", "At the lowest site in cell 2, the guest binds to or undoes a flaw of the cell's own (Ge with 3 bonds), which may hold some of the charge, and may be rarer in a real film.", "In cell 2 the guest leaves the film damaged, so a lower way probably exists, which may be a collective one."]}, "run_times": ["further relaxations at one charge, in r²SCAN at the searches' cutoff, in our DFT code, 2 runs (103 atoms): 276 to 290 s each on one H100.", "a stretch of the search for hops, in r²SCAN at the searches' cutoff, in our DFT code, 7 runs (103 atoms): 754 to 4,228 s each on one H100.", "searches for saddles and their ends with a learned potential, and not DFT, 6 runs (103 atoms): 717 to 1,041 s each on one shared H100.", "relaxations of the film with the guest taken out, in r²SCAN at the searches' cutoff, in our DFT code, 3 runs (102 atoms): 393 to 779 s each on 4 vCPUs (AMD EPYC 9755).", "single points in r²SCAN, with the search for lower states, in our DFT code, 9 runs (102 to 103 atoms): 268 to 2,017 s each on 8 vCPUs (AMD EPYC 9755).", "single points in r²SCAN, then r²SCAN+rVV10, then PBEsol, with the search for lower states, in our DFT code, 6 runs (103 atoms): 422 to 593 s each on 8 vCPUs (AMD EPYC 9755).", "single points in HSE06, then DD-PBE0, with the search for lower states, in our DFT code, 6 runs (103 atoms): 30 to 51 s each on one H100."]}